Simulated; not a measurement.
{"formula": "K3Mo2O7Br", "space_group": "P6_3/mmc", "property": "infrared spectrum", "method": {"name": "r²SCAN, from the harmonic vibrations at Γ and the Born charges", "program": "dft", "known_error": "In our tests of r²SCAN on 200 measured infrared and Raman lines of 41 crystals, half of the frequencies were within 1.6% and nine in ten within 7%, soft ones worst, but no intensity was compared with a measurement."}, "notes": ["Only a few kinds of bond are examined in naming a mode's motion, so it may also stretch others.", "The lines are at their harmonic, transverse frequencies. Stability away from Γ wasn't calculated. Intensities are areas, averaged over directions and for a mole of the formula as it's written. A relative one has the largest as 100, and is null where symmetry forbids the line. Brackets give the direction of the field that is absorbed. Only the main shares of the kinetic energy are given.", "The remaining notes are on the crystal's structure and ground state.", "In a wide-gap oxide of Ti, V, Nb, Ta, Mo or W, the gap in r²SCAN is typically 0 to 15% below the measured edge of absorption, by our tests."], "caution": "Some of these results are doubtful; see the notes after them.", "values": {"infrared_active_lines": 13, "strongest_line_cm-1": 892, "its_intensity_km_per_mol": 2499, "total_intensity_km_per_mol": 5639, "highest_polar_longitudinal_frequency_cm-1": 974, "lines": [{"frequency_cm-1": 34, "symmetry": "E2g", "relative_intensity": null, "raman_active": true, "kinetic_energy": "Br 51%, Mo 22%, O 18%"}, {"frequency_cm-1": 37, "symmetry": "E2u", "relative_intensity": null, "raman_active": false, "kinetic_energy": "Mo 46%, O 35%, K 19%", "motion": "turns Mo₂O₇ groups"}, {"frequency_cm-1": 45, "symmetry": "A2g", "relative_intensity": null, "raman_active": false, "kinetic_energy": "O 100%", "motion": "turns Mo₂O₇ groups"}, {"frequency_cm-1": 46, "symmetry": "B2g", "relative_intensity": null, "raman_active": false, "kinetic_energy": "O 100%", "motion": "bends Mo₂O₇ groups"}, {"frequency_cm-1": 53, "symmetry": "E2g", "relative_intensity": null, "raman_active": true, "kinetic_energy": "O 46%, Mo 27%, Br 24%"}, {"frequency_cm-1": 54, "symmetry": "E1u (⊥ c)", "relative_intensity": 0, "raman_active": false, "kinetic_energy": "Br 67%, O 22%"}, {"frequency_cm-1": 55, "symmetry": "E1g", "relative_intensity": null, "raman_active": true, "kinetic_energy": "Mo 53%, O 47%", "motion": "turns Mo₂O₇ groups"}, {"frequency_cm-1": 62, "symmetry": "A2u (∥ c)", "relative_intensity": 1, "raman_active": false, "kinetic_energy": "K 85%"}, {"frequency_cm-1": 63, "symmetry": "B1g", "relative_intensity": null, "raman_active": false, "kinetic_energy": "K 77%, Br 22%"}, {"frequency_cm-1": 74, "symmetry": "B1u", "relative_intensity": null, "raman_active": false, "kinetic_energy": "O 100%", "motion": "turns Mo₂O₇ groups"}, {"frequency_cm-1": 74, "symmetry": "A1u", "relative_intensity": null, "raman_active": false, "kinetic_energy": "O 100%", "motion": "bends Mo₂O₇ groups"}, {"frequency_cm-1": 78, "symmetry": "B1g", "relative_intensity": null, "raman_active": false, "kinetic_energy": "Br 51%, K 33%"}, {"frequency_cm-1": 81, "symmetry": "E1u (⊥ c)", "relative_intensity": 3, "raman_active": false, "kinetic_energy": "K 75%, O 22%"}, {"frequency_cm-1": 89, "symmetry": "E2u", "relative_intensity": null, "raman_active": false, "kinetic_energy": "K 78%, O 15%"}, {"frequency_cm-1": 91, "symmetry": "A2u (∥ c)", "relative_intensity": 0, "raman_active": false, "kinetic_energy": "Br 78%"}, {"frequency_cm-1": 92, "symmetry": "B1g", "relative_intensity": null, "raman_active": false, "kinetic_energy": "Mo 57%, O 25%", "motion": "shifts Mo₂O₇ groups"}, {"frequency_cm-1": 93, "symmetry": "E2g", "relative_intensity": null, "raman_active": true, "kinetic_energy": "K 85%"}, {"frequency_cm-1": 95, "symmetry": "E1u (⊥ c)", "relative_intensity": 12, "raman_active": false, "kinetic_energy": "K 80%"}, {"frequency_cm-1": 105, "symmetry": "E2g", "relative_intensity": null, "raman_active": true, "kinetic_energy": "O 51%, K 24%, Br 21%"}, {"frequency_cm-1": 112, "symmetry": "E1g", "relative_intensity": null, "raman_active": true, "kinetic_energy": "K 99%"}, {"frequency_cm-1": 115, "symmetry": "E2g", "relative_intensity": null, "raman_active": true, "kinetic_energy": "K 76%, O 16%"}, {"frequency_cm-1": 124, "symmetry": "E1u (⊥ c)", "relative_intensity": 0, "raman_active": false, "kinetic_energy": "O 61%, K 18%", "motion": "bends Mo₂O₇ groups"}, {"frequency_cm-1": 135, "symmetry": "A1g", "relative_intensity": null, "raman_active": true, "kinetic_energy": "K 100%"}, {"frequency_cm-1": 137, "symmetry": "B2u", "relative_intensity": null, "raman_active": false, "kinetic_energy": "K 79%, O 17%"}, {"frequency_cm-1": 143, "symmetry": "B1g", "relative_intensity": null, "raman_active": false, "kinetic_energy": "K 83%, Br 15%"}, {"frequency_cm-1": 151, "symmetry": "A2u (∥ c)", "relative_intensity": 5, "raman_active": false, "kinetic_energy": "K 85%"}, {"frequency_cm-1": 198, "symmetry": "E1g", "relative_intensity": null, "raman_active": true, "kinetic_energy": "O 83%, Mo 17%", "motion": "bends Mo₂O₇ groups"}, {"frequency_cm-1": 212, "symmetry": "E2u", "relative_intensity": null, "raman_active": false, "kinetic_energy": "O 79%, Mo 19%", "motion": "bends Mo₂O₇ groups"}, {"frequency_cm-1": 234, "symmetry": "A1g", "relative_intensity": null, "raman_active": true, "kinetic_energy": "O 60%, Mo 39%", "motion": "bends Mo₂O₇ groups"}, {"frequency_cm-1": 243, "symmetry": "B2u", "relative_intensity": null, "raman_active": false, "kinetic_energy": "O 44%, Mo 37%, K 20%"}, {"frequency_cm-1": 284, "symmetry": "E2g", "relative_intensity": null, "raman_active": true, "kinetic_energy": "O 93%", "motion": "bends Mo₂O₇ groups"}, {"frequency_cm-1": 288, "symmetry": "E1u (⊥ c)", "relative_intensity": 3, "raman_active": false, "kinetic_energy": "O 90%", "motion": "bends Mo₂O₇ groups"}, {"frequency_cm-1": 316, "symmetry": "A2u (∥ c)", "relative_intensity": 11, "raman_active": false, "kinetic_energy": "O 79%, Mo 19%", "motion": "bends Mo₂O₇ groups"}, {"frequency_cm-1": 334, "symmetry": "E1g", "relative_intensity": null, "raman_active": true, "kinetic_energy": "O 90%", "motion": "bends Mo₂O₇ groups"}, {"frequency_cm-1": 334, "symmetry": "E2g", "relative_intensity": null, "raman_active": true, "kinetic_energy": "O 89%", "motion": "bends Mo₂O₇ groups"}, {"frequency_cm-1": 335, "symmetry": "E2u", "relative_intensity": null, "raman_active": false, "kinetic_energy": "O 91%", "motion": "bends Mo₂O₇ groups"}, {"frequency_cm-1": 335, "symmetry": "E1u (⊥ c)", "relative_intensity": 2, "raman_active": false, "kinetic_energy": "O 92%", "motion": "bends Mo₂O₇ groups"}, {"frequency_cm-1": 347, "symmetry": "B1g", "relative_intensity": null, "raman_active": false, "kinetic_energy": "O 84%, Mo 15%", "motion": "bends Mo₂O₇ groups"}, {"frequency_cm-1": 410, "symmetry": "B2u", "relative_intensity": null, "raman_active": false, "kinetic_energy": "Mo 53%, O 46%", "motion": "stretches Mo–O symmetrically"}, {"frequency_cm-1": 419, "symmetry": "A1g", "relative_intensity": null, "raman_active": true, "kinetic_energy": "Mo 54%, O 46%", "motion": "stretches Mo–O symmetrically"}, {"frequency_cm-1": 835, "symmetry": "A2u (∥ c)", "relative_intensity": 86, "raman_active": false, "kinetic_energy": "O 86%", "motion": "stretches Mo–O antisymmetrically"}, {"frequency_cm-1": 883, "symmetry": "E2g", "relative_intensity": null, "raman_active": true, "kinetic_energy": "O 80%, Mo 20%", "motion": "stretches Mo–O antisymmetrically"}, {"frequency_cm-1": 884, "symmetry": "E1g", "relative_intensity": null, "raman_active": true, "kinetic_energy": "O 80%, Mo 20%", "motion": "stretches Mo–O antisymmetrically"}, {"frequency_cm-1": 892, "symmetry": "E1u (⊥ c)", "relative_intensity": 100, "raman_active": false, "kinetic_energy": "O 80%, Mo 20%", "motion": "stretches Mo–O antisymmetrically"}, {"frequency_cm-1": 892, "symmetry": "E2u", "relative_intensity": null, "raman_active": false, "kinetic_energy": "O 80%, Mo 20%", "motion": "stretches Mo–O antisymmetrically"}, {"frequency_cm-1": 922, "symmetry": "B1g", "relative_intensity": null, "raman_active": false, "kinetic_energy": "O 85%, Mo 15%", "motion": "stretches Mo–O"}, {"frequency_cm-1": 964, "symmetry": "A1g", "relative_intensity": null, "raman_active": true, "kinetic_energy": "O 94%", "motion": "stretches Mo–O symmetrically"}, {"frequency_cm-1": 964, "symmetry": "B2u", "relative_intensity": null, "raman_active": false, "kinetic_energy": "O 94%", "motion": "stretches Mo–O symmetrically"}, {"frequency_cm-1": 973, "symmetry": "A2u (∥ c)", "relative_intensity": 0, "raman_active": false, "kinetic_energy": "O 100%", "motion": "stretches Mo–O"}, {"frequency_cm-1": 975, "symmetry": "B1g", "relative_intensity": null, "raman_active": false, "kinetic_energy": "O 100%", "motion": "stretches Mo–O"}]}, "structure": {"cell": {"a": 5.997, "c": 15.626}, "sites": [["K", "2c", "1/3", "2/3", 0.25], ["K", "4f", "1/3", "2/3", 0.5409], ["Mo", "4e", 0, 0, 0.13], ["O", "2b", 0, 0, 0.25], ["O", "12k", 0.157, 0.314, 0.0917], ["Br", "2d", "1/3", "2/3", 0.75]], "relaxed_in": "r²SCAN", "starting_structure": "a calculated one from the Materials Project"}, "ground_state": {"method": "r²SCAN", "program": "dft", "energy_above_hull_meV_per_atom": 12, "magnetic_order": "none"}, "notes_on_the_results": {"notes": ["By symmetry, the optical modes are 4A1g + 5E1g + 8E2g, seen in Raman spectra alone; 6A2u + 7E1u, seen in infrared spectra alone; and A1u + A2g + 7B1g + B1u + B2g + 4B2u + 5E2u, seen in neither.", "The second strongest line, at 835 cm⁻¹, is 86% as strong as the strongest, so a small error could make them change places.", "The Born charges, as means over directions and each element's atoms, are 1.30 for K, 3.83 for Mo, −1.50 for O and −1.06 for Br. A line's dipole needn't follow from the mean Born charges, since their principal values run from 0.82 to 1.53 for K and from −4.86 to −0.75 for O."]}, "run_times": {"this_property": ["r²SCAN DFPT Γ-point phonons, permittivity and Born charges with their ground state (26 atoms, 32 k-points, further k-points of its own for the field's response): 86 s on 16 vCPUs (Intel Xeon)."]}}